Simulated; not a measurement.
{"formula": "ThO2", "space_group": "Pnma", "property": "spin–orbit splittings at the band edges", "method": {"name": "r²SCAN with spin–orbit coupling", "program": "dft", "known_error": "In our tests on 11 semiconductors with no atom heavier than tellurium, r²SCAN's split-off energies were typically 5% under the measured ones (in Carrier and Wei, arXiv:cond-mat/0403409), while its gaps are usually too narrow, and its spin splittings have had only one test against measurement (Sakano et al., arXiv:1205.3005)."}, "notes": ["The bands, and so the gap, were made self-consistent with spin–orbit coupling, with no atom moved.", "The crystal has an inversion, which with time reversal keeps every level twofold, so no band's spins are split.", "The remaining notes are on the crystal's structure and ground state.", "A real form can lie above another if it is made at high pressure or temperature. DFT can also misrank two forms, as r²SCAN puts rutile above anatase, and hcp Co above bcc.", "The gap in r²SCAN is typically 20 to 30% too narrow, by our tests."], "values": {"r²SCAN_gap_without_the_coupling_eV": 4.02, "r²SCAN_gap_with_the_coupling_eV": 3.99, "valence_top_at": "Γ", "conduction_bottom_at": "Γ", "valence_split_off_energy_eV": 0.34, "valence_spin_splitting_meV": 0, "valence_spin_splitting_coefficient_α_eV_Å": 0, "conduction_spin_splitting_meV": 0, "conduction_spin_splitting_coefficient_α_eV_Å": 0}, "measured": ["Measured on ThO2 (Fm-3m): band gap 5.75 eV.", "Measured on ThO2 (fluorite (cubic), Fm-3m): band gap 5.4 eV (single crystal, spectroscopic ellipsometry).", "Measured on ThO2 (Fm-3m): optical gap 6.0 eV (approximate value)."], "structure": {"cell": {"a": 6.155, "b": 3.765, "c": 7.109}, "sites": [["Th", "4c", 0.2486, 0.25, 0.1], ["O", "4c", 0.0177, 0.25, 0.8418], ["O", "4c", 0.1381, 0.25, 0.4246]], "relaxed_in": "r²SCAN", "starting_structure": "a calculated one from the Materials Project"}, "ground_state": {"method": "r²SCAN", "program": "dft", "energy_above_hull_meV_per_atom": 134, "magnetic_order": "none"}, "notes_on_the_results": {"notes": ["Without the coupling, the valence edge at Γ has three levels within 269 meV. With it, the second pair of levels there lies 127 meV lower than the first, and the third 454 meV lower. That fits one threefold level which the crystal field has split, with a split-off energy of 336 meV, though the levels' orbitals weren't examined.", "Without the coupling, the conduction edge isn't a threefold level that lies clear of the other bands, so it gets no split-off energy.", "The remaining notes are on the crystal's structure and ground state.", "The crystal lies 134 meV per atom above another structure of this formula, a measured one (COD 1541590) in space group Fm-3m."]}, "run_times": {"this_property": ["r²SCAN+SOC single point with band energies (12 atoms, 60 k-points, with a search for the band edges over many further k-points): 9 s on 16 vCPUs (AMD EPYC)."]}}